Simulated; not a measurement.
{"formula": "ScPd4Pt", "space_group": "Cmmm", "property": "plasma frequency and Fermi velocity", "method": {"name": "r²SCAN", "program": "The DFT code and BoltzTraP2 26.3.1", "known_error": "In our tests on 28 metals, its plasma frequencies missed the measured ones by 13% in the median and were mostly too high, most of all in the magnets Fe and FeSn, at 1.7 and 2.6 times the measured."}, "notes": ["BoltzTraP2 interpolated the bands from 2412 irreducible k-points. The sums over the Fermi surface are at 300 K, without spin–orbit coupling. The plasma frequency is Drude's, unscreened. All electrons are taken to have one mean free path λ, which isn't calculated. Correlations that make electrons heavier are left out."], "structure": {"cell": {"a": 3.947, "b": 11.785, "c": 3.991}, "sites": [["Sc", "2a", 0, 0, 0], ["Pd", "4i", 0, 0.335, 0], ["Pd", "4j", 0, 0.1681, 0.5], ["Pt", "2c", 0.5, 0, 0.5]], "relaxed_in": "r²SCAN", "starting_structure": "a calculated one from the Alexandria database"}, "values": {"plasma_frequency_eV": 4.25, "rms_fermi_velocity_1e5_m_per_s": 3.3, "resistivity_times_mean_free_path_1e-16_ohm_m2": 11.7, "lowest_plasma_frequency_eV": 4.16, "highest_plasma_frequency_eV": 4.31, "resistivity_times_mean_free_path_along_best_axis_1e-16_ohm_m2": 11.1, "resistivity_times_mean_free_path_along_worst_axis_1e-16_ohm_m2": 12.2}, "ground_state": {"method": "r²SCAN", "program": "dft", "energy_above_hull_meV_per_atom": 0, "magnetic_order": "none"}, "notes_on_the_results": {"notes": ["The plasma frequency is 4.31 eV along c, 4.29 along a and 4.16 along b, with a root mean square of 4.25. On their own k-mesh, these sums have 0.98 states per eV and atom at the Fermi level.", "The resistivity times λ is 11.1 × 10⁻¹⁶ Ω m² along a, 11.8 along b and 12.2 along c, with a harmonic mean of 11.7."]}, "run_times": {"this_property": ["r²SCAN single point with band energies, 4 runs (6 atoms, 480 k-points): from 17 s (bands at 136 k-points) to 26 s (bands at 320 k-points) on 4 vCPUs (AMD EPYC), summing to 92 s.", "r²SCAN single point with band energies, 4 runs (6 atoms, 480 k-points): from 8 s (bands at 342 k-points) to 19 s (bands at 1,206 k-points) on 16 vCPUs (AMD EPYC), summing to 53 s.", "BoltzTraP2, band interpolation and Boltzmann transport, 4 runs (6 atoms): from 5 s (5 bands, 136 irreducible k-points) to 40 s (6 bands, 2,412 irreducible k-points) on 4 vCPUs (AMD EPYC), summing to 61 s.", "Together these used 24 vCPU-minutes."]}}